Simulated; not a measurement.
{"formula": "Sb2Te3", "space_group": "R-3m", "property": "an insulator's gap by GW with its levels iterated, and r²SCAN's screening held", "method": {"name": "evGW₀, starting from the crystal as relaxed in r²SCAN+rVV10", "program": "VASP 6.6.1; our DFT code", "as_run": ["evGW₀, by VASP on top of our DFT code's G₀W₀, on the structure that r²SCAN+rVV10 relaxed in our DFT code, without spin–orbit coupling or phonons. The levels in G are iterated, while the orbitals and the screening stay r²SCAN's."], "by_quantity": ["band gap, least direct gap: evGW₀"], "in_general": "The quasiparticle levels are put back into the Green's function until they reproduce themselves, while the orbitals and the screening stay r²SCAN's. That suits s and p semiconductors, and fails where r²SCAN's bands are poor. Spin–orbit coupling and phonons are left out. On nine simple solids it missed measured gaps, with phonons' effect removed, by 0.1 eV on average and 0.4 at worst. Our DFT code calculates the first step and VASP the further cycles. Our own scripts extrapolate the first step in plane waves and k-points, add the cycles' change, and interpolate onto denser bands."}, "notes": ["evGW₀, by VASP on top of our DFT code's G₀W₀, on the structure that r²SCAN+rVV10 relaxed in our DFT code, without spin–orbit coupling or phonons. The levels in G are iterated, while the orbitals and the screening stay r²SCAN's.", "Spin–orbit coupling on Sb and Te can narrow the gap by tenths of an eV or more where their p or d states form a band edge, above all a degenerate one."], "caution": "Some of these results are doubtful; see the notes after them.", "values": {"band_gap_by_evGW₀_in_eV": 0.46, "least_direct_gap_by_evGW₀_in_eV": 0.46}, "structure": {"cell": {"a": 4.284, "c": 31}, "sites": [["Sb", "6c", 0, 0, 0.3971], ["Te", "3a", 0, 0, 0], ["Te", "6c", 0, 0, 0.2148]], "relaxed_in": "r²SCAN+rVV10", "starting_structure": "a measured one from the Crystallography Open Database"}, "notes_on_the_results": {"notes": ["Band gap by evGW₀: 0.46 eV, direct, at Γ. Other k-points, in another valley or along a flat band, lie so near an edge in energy that whether the gap is direct is too close to tell.", "Between the two edge states r²SCAN gives a gap of 0.31 eV, one step of GW from it gives 0.45 and evGW₀ gives 0.46.", "One step keeps only the share Z of the correction, 0.75 at the top and 0.76 at the bottom, and iterating the levels restores part of the rest.", "Convergence: the first step is our DFT code's, extrapolated in its k-mesh and basis, with a remainder that is fitted to higher cutoffs in small cells. What the cycles add to it is VASP's, on 16 k-points with the screening cut off at 100 eV. The numerical error is about ±0.08 eV, its largest part from the first step's extrapolations."], "on_the_method": {"caveats": ["The numerical error is about ±0.08 eV, its largest part from the first step's extrapolations."], "uncertainty_of_the_calculation": {"band gap": "0.08 eV"}}}, "run_times": {"this_calculation": ["Our DFT code, G₀W₀@r²SCAN quasiparticle energies with their ground state, 5 runs (5 atoms): from 12 s (4 k-points, 412 bands, 100 eV screening cutoff) to 3.9 min (4 k-points, 1,608 bands, 260 eV screening cutoff) on 4 vCPUs (Intel Xeon), summing to 8.3 min.", "Our DFT code, G₀W₀@r²SCAN quasiparticle energies with their ground state (5 atoms, 100 k-points, 412 bands, 100 eV screening cutoff): 3.4 min on 16 vCPUs (Intel Xeon).", "Our DFT code, r²SCAN+rVV10 single point with band energies, 2 runs (5 atoms, 169 k-points): 7 s (bands at 2 k-points) and 8 s (bands at 16 k-points) on 4 vCPUs (Intel Xeon)."]}}